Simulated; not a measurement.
{"material": "amorphous Ni₅₀W₃₀B₂₀", "nominal_atomic_percent": {"B": 20.0, "Ni": 50.0, "W": 30.0}, "how_its_cells_were_made": "The learned potential PET-MAD-S 1.6 cooled 6 melts of about 100 atoms (starting temperature 4000 to 4500 K) at 110 to 120 K/ps, with its pressure corrected to DFT's, to 45% of their starting temperature, and then to 300 K in a few ps. VASP, in r²SCAN at one k-point, without spin, then relaxed each glass's atoms and volume at 0 K. So fast a quench leaves more disorder than a real glass has, and the composition may really crystallise or unmix.", "cell": "Number 2 of 6. One cell's values scatter about the glass's.", "atoms_in_the_cell": {"B": 20, "Ni": 50, "W": 30}, "structure": {"method": "A learned potential's quench, relaxed in r²SCAN by VASP.", "cubic_cell_side_angstrom": 10.412, "positions_angstrom": {"B": [[6.63, 0.34, 4.41], [0.66, 8.93, 1.52], [7.46, 7.79, 2.23], [9.53, 2.28, 2.98], [10.29, 9.13, 8.63], [2.48, 8.06, 3.32], [0.41, 2.09, 9.42], [3.77, 3.77, 0.79], [2.9, 1.01, 3.15], [4.68, 6.9, 9.05], [5.58, 0.51, 9.13], [3.15, 6.21, 6.11], [2.88, 3.64, 8.31], [7.81, 5.4, 4.65], [8.77, 9.07, 7.56], [9.58, 1.37, 10.37], [8.7, 1.53, 6.86], [10.39, 3.54, 2.03], [0.25, 4.44, 6.44], [1.39, 8.76, 7.79]], "Ni": [[9.5, 9.48, 0.06], [7.51, 1.64, 3.13], [5.39, 0.27, 7.17], [7.18, 9.77, 1.74], [6.5, 5.21, 6.22], [4.04, 7.51, 0.43], [0.51, 7.58, 3.25], [3.97, 7.29, 4.43], [5.34, 9.34, 5.11], [0.61, 6.64, 9.29], [8.0, 5.3, 10.19], [3.26, 1.83, 7.46], [6.97, 1.78, 5.64], [1.38, 0.43, 8.55], [2.87, 7.38, 8.04], [10.38, 4.72, 0.33], [4.58, 8.92, 8.81], [1.95, 1.4, 5.13], [8.65, 7.67, 9.02], [3.41, 1.83, 1.37], [2.29, 2.74, 9.93], [9.36, 0.8, 1.81], [10.3, 5.36, 2.68], [6.64, 6.53, 8.36], [8.53, 3.9, 3.5], [6.98, 1.77, 8.08], [3.02, 9.38, 1.8], [3.33, 3.18, 3.59], [8.51, 3.2, 1.18], [7.74, 10.07, 6.18], [5.23, 9.86, 0.44], [6.21, 6.63, 4.25], [0.88, 4.19, 8.59], [5.36, 5.31, 10.29], [6.73, 4.16, 8.38], [10.19, 7.67, 7.15], [8.58, 6.82, 3.51], [7.26, 8.89, 4.0], [5.3, 3.07, 6.71], [7.01, 9.48, 8.76], [1.37, 5.92, 7.01], [3.51, 0.56, 9.6], [4.41, 4.99, 5.0], [9.43, 1.4, 4.82], [9.2, 9.01, 2.45], [1.93, 4.14, 1.71], [3.24, 9.74, 4.21], [9.92, 5.95, 5.26], [9.09, 0.46, 8.53], [1.17, 1.98, 2.69]], "W": [[0.4, 2.29, 7.1], [8.52, 3.68, 6.1], [0.49, 3.52, 4.44], [9.51, 8.67, 4.88], [0.15, 10.24, 6.45], [4.9, 2.73, 9.4], [1.76, 7.98, 5.56], [2.77, 5.35, 9.86], [4.98, 7.58, 6.7], [2.09, 5.66, 3.99], [5.15, 0.69, 2.68], [5.82, 3.13, 1.51], [7.26, 1.17, 0.16], [4.41, 5.14, 7.69], [9.48, 7.07, 0.94], [1.24, 0.62, 0.65], [6.98, 5.52, 2.04], [1.92, 8.72, 10.0], [3.08, 9.85, 6.79], [2.58, 3.83, 6.09], [5.17, 8.22, 2.51], [1.77, 6.73, 1.37], [6.11, 3.67, 4.1], [4.29, 5.48, 2.32], [8.84, 3.07, 9.12], [6.65, 7.65, 0.18], [4.48, 1.44, 5.09], [0.91, 10.05, 3.54], [7.73, 7.37, 6.27], [9.15, 5.44, 7.87]]}}, "density": {"method": "The volume that VASP's r²SCAN gave after the learned potential's quench.", "known_error": "Against 31 measured amorphous metals it was 3% high on average, and its root-mean-square error in a change was 9%.", "g_per_cm3": 12.7}, "resistivity": {"method": "Calculated by the Kubo–Greenwood formula, in r²SCAN without spin, by our plane-wave PAW DFT code, at 500 eV on a shifted 3×3×3 mesh. The formula's delta function is broadened to a half-width of 0.1 eV at 1/e of its height. The conductivity is averaged over the axes. The structure is VASP's relaxed one, with no thermal motion, so the temperature enters only by the Fermi function. Spin–orbit coupling, localisation beyond the cell, and a real sample's impurities, voids and surfaces are left out.", "known_error": "It narrowly missed our bar on 93 measured amorphous metals with under 40% of Mn, Fe and Co. It was about 10% low on average, and the root-mean-square error of the logarithm was 26% (32% among films), against 53% for one constant. By a split made afterwards, the 71 that are based on transition metals give 21% against 28%, with 83% of clearly different pairs in the right order, where our bar is 85%. All ten that measure over 300 µΩ cm came out at 0.4 to 0.7 of that. Only one of the 93 held nitrogen, and none was a boride or phosphide of an early transition metal.", "at_300_k_microohm_cm": 153.0, "at_other_broadenings_microohm_cm": {"0.05 eV": 146.0, "0.2 eV": 151.0, "0.4 eV": 144.0}, "notes_on_the_results": {"cautions": ["Among the checked alloys that were calculated at 100 to 200 µΩ cm, one constant did as well as this method (22%), so a small difference from another such alloy may not be real."]}}, "density_of_states": {"method": "Our sums over the same levels, in r²SCAN without spin, by our plane-wave PAW DFT code, each broadened by exp(−x²/s²) with s = 0.15 eV, and counting both spins.", "known_error": "It wasn't checked against measurements. A measured Sommerfeld coefficient is larger than the bare one, by the electrons' coupling to vibrations and spins.", "at_the_fermi_level_per_ev_and_atom": 0.68}, "run_times": ["r²SCAN ground state and Kubo–Greenwood sums in our DFT code (100 atoms): 174 s on 16 vCPUs (AMD EPYC)."]}